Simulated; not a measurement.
{"material": "amorphous SiO₂/largely crystalline HfO₂ with an oxide layer of 75% Be and 25% Ge", "family": "dipole layers between amorphous silica and largely crystalline hafnia", "design": {"dopant": "Be", "codopant": "Ge", "share": 25}, "added_cations_1e14_per_cm2": {"Be": 5.44, "Ge": 1.81}, "method": "Learned potentials made this structure. NEP89 quenched the two films, and PET-MAD relaxed them, and then, with every mass set to 25 u, melted the middle of the stack at 5000 K, held it at 3200 K for 4.5 ps, cooled it to 1400 K in 9 ps and then to 100 K, and relaxed it. r²SCAN at 500 eV (PAW, Γ point, dipole correction) then relaxed it for up to 12 steps, towards 0.12 eV/Å. Atoms tagged 0 stayed where the potentials put them, and those tagged 2 moved as one body. The undoped stacks' and crystalline oxides' values were calculated beforehand in the DFT code, with the same PAW files. A threshold shift is the vacuum step of a blank, which is the same stack with a layer of HfO₂, less this stack's.", "check_against_measurements": "This method missed its check: for six elements, differences between mean shifts were 0.32 V off, where 0.25 was allowed and predicting no change gives 0.44. That supports a large change's direction, and not its size. The other quantities are unchecked. No measured shift was compared for Be. No measured shift was compared for Ge.", "limits": "There is no silicon channel, gate metal or fixed charge, and the layer was put at the interface by hand. The potentials have no explicit long-range electrostatics. PET-MAD's energies favour large dipoles more than r²SCAN's do, so it probably exaggerates differences between layers. The slab's free faces can set its gap. The melt's height is fixed by an assumed volume for each oxide, which the added thickness mostly repeats.", "note": "This is one small glass. Its step scatters from glass to glass by 0.6 to 1.2 V, depending on the layer, so only the mean of many is a prediction. A state's shares are as the DFT code divides it among the atoms, and another division would give other shares.", "zero_of_the_shifts": "The blank only adds HfO₂ to HfO₂, which should shift nothing, yet its vacuum step lies 0.26 ± 0.05 V from that of the stack with no layer, for an unknown cause. So the zero of these shifts is unsure by about that much, and those from the blank were mostly more negative than the measured ones.", "threshold_shift_of_all_cells_V": {"mean": 0.095, "standard_error": 0.079, "cells": 124, "mean_from_the_stack_with_no_layer": 0.355}, "r2SCAN": {"vacuum_step_hafnia_less_silica_eV": -2.335, "slab_gap_eV": 3.794, "highest_filled_state_shares": {"Si": 0.0, "O": 0.94, "Hf": 0.05, "Be": 0.0, "Ge": 0.0}, "lowest_empty_state_shares": {"Si": 0.0, "O": 0.39, "Hf": 0.61, "Be": 0.0, "Ge": 0.0}, "threshold_shift_V": 0.641, "largest_force_left_eV_per_angstrom": 0.108, "dopants": {"Be": {"effective_coordination_number": 3.03, "oxygen_bond_angstrom": 1.544, "share_of_its_oxygens_on_Si": 0.56, "share_of_its_oxygens_on_Hf": 0.5}, "Ge": {"effective_coordination_number": 3.99, "oxygen_bond_angstrom": 1.736, "share_of_its_oxygens_on_Si": 0.75, "share_of_its_oxygens_on_Hf": 0.12}}, "Si_O_Si_bridges": 39, "oxygens_on_one_Si": 19, "O_O_bonds": 0}, "structure_from_the_learned_potentials": {"cell_angstrom": [10.5, 10.5, 28.0], "elements": "Si O O O O O Si O O O O O Si Si O Si O O O Si O O O Si O Si Si Si O O Si Si O Si Si Si O O O Si Si O Si O O Si O O O O O Si O Si O O O O Si O Si O Si O O O O O O O O O O O O O O O Hf Hf O O O O O Hf Hf Hf Hf O O O O O O O Hf O Hf Hf O Hf O Hf Hf O O O O O Hf O O O O O O Hf O O O Hf O O Hf Hf O Hf O O Hf O Hf Hf O Hf O O O O O O Hf Hf Be O Be Ge Be O Be O O Be O Ge Be O O O O O", "tags": "110111110011111110000100100001110110001000001000001010101010001011100111111222121221212111212211212222212221112112122112121111122212212211122211111111111111111111", "positions_angstrom": [[10.045, 1.467, 11.761], [3.924, 7.698, 15.769], [5.498, 1.942, 7.779], [7.839, 8.614, 12.736], [0.805, 1.288, 12.817], [7.038, 6.319, 11.843], [2.627, 6.973, 9.35], [3.67, 0.337, 16.823], [8.62, 5.064, 6.679], [3.021, 6.167, 7.985], [4.988, 10.43, 10.727], [1.625, 9.873, 15.116], [9.196, 9.47, 12.878], [7.536, 3.031, 12.498], [7.641, 4.028, 13.748], [3.815, 1.728, 15.933], [0.124, 8.713, 12.494], [2.45, 4.68, 5.776], [6.457, 4.384, 8.008], [3.416, 8.642, 6.24], [3.221, 0.674, 7.419], [8.079, 5.785, 9.33], [1.993, 8.897, 7.036], [6.089, 3.212, 6.957], [2.515, 1.983, 15.008], [8.752, 9.887, 7.301], [2.376, 6.126, 6.47], [6.188, 8.374, 7.791], [5.011, 3.895, 5.953], [3.549, 1.766, 9.868], [3.515, 6.906, 12.096], [3.623, 0.742, 11.132], [9.232, 0.253, 6.002], [7.942, 5.327, 10.879], [4.614, 6.464, 14.854], [0.744, 7.982, 7.563], [3.233, 3.182, 7.772], [9.786, 8.64, 7.474], [1.089, 7.495, 9.102], [7.53, 5.58, 7.795], [8.826, 3.444, 6.58], [0.48, 1.343, 7.619], [0.002, 1.269, 6.06], [3.533, 9.895, 5.21], [2.937, 6.156, 10.739], [3.462, 3.5, 6.172], [7.404, 2.807, 6.109], [4.726, 8.61, 7.173], [8.807, 0.345, 8.62], [3.287, 2.171, 5.266], [6.545, 3.473, 17.595], [3.953, 1.818, 8.321], [2.354, 10.281, 11.27], [2.821, 0.724, 5.813], [4.821, 7.786, 11.75], [9.991, 2.781, 5.652], [4.0, 1.51, 12.511], [9.069, 2.975, 8.122], [7.251, 7.172, 13.216], [6.768, 6.92, 7.373], [9.789, 1.638, 8.679], [0.836, 6.633, 6.632], [5.283, 1.1, 13.453], [7.237, 9.408, 7.127], [7.24, 3.841, 11.097], [10.368, 1.817, 10.2], [3.975, 6.047, 13.358], [3.229, 7.18, 5.559], [1.272, 0.677, 5.298], [3.192, 5.242, 15.453], [6.608, 1.751, 12.758], [6.291, 8.451, 9.388], [8.786, 5.127, 19.116], [5.514, 5.291, 15.621], [1.032, 3.877, 16.924], [10.047, 5.369, 22.741], [1.99, 5.375, 22.78], [7.558, 3.626, 20.972], [9.399, 5.032, 13.514], [0.842, 0.119, 22.361], [8.722, 1.83, 19.149], [10.084, 3.618, 20.784], [1.991, 8.868, 22.78], [10.384, 1.559, 15.576], [4.791, 5.381, 22.722], [10.308, 0.258, 18.729], [3.422, 8.873, 21.246], [10.477, 3.825, 18.663], [7.566, 5.337, 17.568], [0.816, 5.594, 18.915], [4.793, 1.88, 22.724], [6.11, 8.888, 18.906], [10.084, 7.12, 20.784], [4.833, 7.125, 20.764], [0.791, 1.914, 18.764], [4.006, 1.882, 19.176], [8.675, 5.376, 21.268], [8.96, 7.062, 17.29], [8.674, 1.876, 21.268], [0.842, 7.121, 22.363], [7.56, 7.128, 20.973], [6.083, 0.129, 22.356], [4.792, 8.878, 22.72], [5.033, 7.082, 18.676], [0.843, 3.62, 22.363], [2.304, 0.121, 20.962], [4.832, 3.624, 20.768], [3.478, 8.343, 9.457], [9.042, 8.932, 19.142], [9.065, 3.558, 16.955], [6.084, 3.627, 22.355], [6.327, 0.736, 17.781], [1.001, 9.252, 18.143], [7.232, 5.378, 22.785], [6.163, 5.384, 19.032], [2.306, 3.624, 20.966], [10.047, 8.877, 22.74], [4.765, 0.027, 18.635], [9.144, 2.641, 12.402], [1.994, 1.87, 22.78], [9.417, 5.322, 11.558], [6.084, 7.128, 22.353], [8.352, 6.548, 14.208], [3.591, 8.726, 18.605], [7.586, 8.748, 17.47], [1.316, 5.451, 15.695], [8.957, 0.134, 17.066], [3.423, 1.873, 21.248], [7.234, 1.88, 22.79], [7.556, 0.13, 20.974], [4.809, 3.748, 18.694], [7.232, 8.88, 22.786], [3.422, 5.376, 21.248], [2.485, 8.866, 16.639], [2.303, 7.123, 20.961], [8.674, 8.879, 21.267], [6.878, 9.348, 15.813], [3.696, 5.408, 19.001], [4.039, 3.122, 16.8], [4.831, 0.126, 20.767], [10.052, 1.87, 22.737], [10.082, 0.117, 20.781], [0.0, 7.338, 18.528], [7.81, 1.943, 17.457], [4.342, 4.346, 15.864], [5.912, 7.462, 14.17], [1.603, 9.186, 11.932], [4.908, 8.77, 10.355], [0.899, 7.526, 13.149], [5.098, 1.815, 14.933], [6.001, 9.071, 14.627], [0.095, 4.035, 14.722], [2.29, 7.896, 12.536], [10.404, 3.156, 15.981], [0.593, 6.348, 13.987], [1.19, 0.98, 14.505], [9.471, 0.282, 15.608], [9.148, 0.128, 11.751], [9.367, 10.038, 14.354], [5.337, 10.041, 13.699], [6.455, 7.043, 17.254], [1.293, 7.195, 16.762]]}, "structure_after_r2SCAN": {"cell_angstrom": [10.5, 10.5, 28.0], "elements": "Si O O O O O Si O O O O O Si Si O Si O O O Si O O O Si O Si Si Si O O Si Si O Si Si Si O O O Si Si O Si O O Si O O O O O Si O Si O O O O Si O Si O Si O O O O O O O O O O O O O O O Hf Hf O O O O O Hf Hf Hf Hf O O O O O O O Hf O Hf Hf O Hf O Hf Hf O O O O O Hf O O O O O O Hf O O O Hf O O Hf Hf O Hf O O Hf O Hf Hf O Hf O O O O O O Hf Hf Be O Be Ge Be O Be O O Be O Ge Be O O O O O", "tags": "110111110011111110000100100001110110001000001000001010101010001011100111111222121221212111212211212222212221112112122112121111122212212211122211111111111111111111", "positions_angstrom": [[9.998, 1.493, 11.723], [3.883, 7.752, 15.795], [5.498, 1.942, 7.779], [7.8, 8.64, 12.717], [0.765, 1.326, 12.751], [7.016, 6.339, 11.825], [2.616, 6.972, 9.341], [3.573, 0.416, 16.72], [8.62, 5.064, 6.679], [3.021, 6.167, 7.985], [4.944, 10.454, 10.696], [1.597, 9.924, 15.01], [9.162, 9.497, 12.828], [7.489, 3.065, 12.441], [7.591, 4.058, 13.696], [3.752, 1.79, 15.823], [0.079, 8.732, 12.431], [2.45, 4.68, 5.776], [6.457, 4.384, 8.008], [3.416, 8.642, 6.24], [3.221, 0.674, 7.419], [8.085, 5.817, 9.314], [1.993, 8.897, 7.036], [6.089, 3.212, 6.957], [2.472, 2.056, 14.885], [8.752, 9.887, 7.301], [2.376, 6.126, 6.47], [6.188, 8.374, 7.791], [5.011, 3.895, 5.953], [3.519, 1.795, 9.856], [3.492, 6.938, 12.067], [3.573, 0.759, 11.097], [9.232, 0.253, 6.002], [7.923, 5.359, 10.851], [4.572, 6.542, 14.838], [0.744, 7.982, 7.563], [3.233, 3.182, 7.772], [9.786, 8.64, 7.474], [1.08, 7.495, 9.103], [7.53, 5.58, 7.795], [8.826, 3.444, 6.58], [0.48, 1.343, 7.619], [0.002, 1.269, 6.06], [3.533, 9.895, 5.21], [2.924, 6.158, 10.732], [3.462, 3.5, 6.172], [7.404, 2.807, 6.109], [4.726, 8.61, 7.173], [8.807, 0.345, 8.62], [3.287, 2.171, 5.266], [6.426, 3.557, 17.547], [3.953, 1.818, 8.321], [2.304, 10.302, 11.23], [2.821, 0.724, 5.813], [4.8, 7.811, 11.73], [9.991, 2.781, 5.652], [3.937, 1.546, 12.468], [9.069, 2.975, 8.122], [7.21, 7.198, 13.193], [6.768, 6.92, 7.373], [9.789, 1.638, 8.679], [0.836, 6.633, 6.632], [5.233, 1.131, 13.374], [7.237, 9.408, 7.127], [7.217, 3.878, 11.043], [10.368, 1.844, 10.185], [3.945, 6.104, 13.349], [3.229, 7.18, 5.559], [1.272, 0.677, 5.298], [3.136, 5.327, 15.429], [6.553, 1.789, 12.687], [6.283, 8.46, 9.39], [8.606, 5.225, 18.983], [5.466, 5.339, 15.584], [0.938, 3.931, 16.861], [9.859, 5.48, 22.612], [1.802, 5.486, 22.651], [7.37, 3.737, 20.843], [9.36, 5.058, 13.471], [0.654, 0.23, 22.232], [8.567, 1.954, 19.016], [9.896, 3.729, 20.655], [1.803, 8.979, 22.651], [10.358, 1.604, 15.514], [4.603, 5.492, 22.593], [10.161, 0.37, 18.614], [3.234, 8.984, 21.117], [10.306, 3.914, 18.55], [7.395, 5.442, 17.425], [0.64, 5.688, 18.814], [4.605, 1.991, 22.595], [5.936, 8.976, 18.792], [9.896, 7.231, 20.655], [4.645, 7.236, 20.635], [0.646, 2.013, 18.696], [3.841, 1.991, 19.06], [8.487, 5.487, 21.139], [8.828, 7.168, 17.17], [8.486, 1.987, 21.139], [0.654, 7.232, 22.234], [7.372, 7.239, 20.844], [5.895, 0.24, 22.227], [4.604, 8.989, 22.591], [4.862, 7.193, 18.526], [0.655, 3.731, 22.234], [2.116, 0.232, 20.833], [4.644, 3.735, 20.638], [3.454, 8.348, 9.454], [8.888, 9.045, 19.023], [8.96, 3.635, 16.808], [5.896, 3.738, 22.226], [6.225, 0.824, 17.747], [0.848, 9.364, 18.015], [7.044, 5.489, 22.656], [5.984, 5.508, 18.89], [2.118, 3.735, 20.836], [9.859, 8.988, 22.611], [4.618, 0.14, 18.535], [9.092, 2.662, 12.362], [1.806, 1.981, 22.651], [9.4, 5.356, 11.529], [5.896, 7.239, 22.224], [8.3, 6.562, 14.193], [3.417, 8.846, 18.541], [7.445, 8.861, 17.384], [1.254, 5.505, 15.647], [8.836, 0.239, 16.955], [3.235, 1.984, 21.119], [7.046, 1.991, 22.661], [7.368, 0.241, 20.845], [4.652, 3.855, 18.578], [7.044, 8.99, 22.657], [3.234, 5.486, 21.119], [2.367, 8.939, 16.581], [2.115, 7.234, 20.832], [8.486, 8.99, 21.138], [6.786, 9.491, 15.718], [3.525, 5.508, 18.874], [3.968, 3.18, 16.679], [4.643, 0.237, 20.638], [9.864, 1.981, 22.608], [9.894, 0.228, 20.652], [-0.151, 7.434, 18.407], [7.674, 2.038, 17.31], [4.278, 4.396, 15.758], [5.875, 7.517, 14.148], [1.564, 9.202, 11.881], [4.888, 8.792, 10.33], [0.857, 7.561, 13.101], [5.065, 1.828, 14.865], [5.948, 9.136, 14.534], [0.084, 4.052, 14.631], [2.253, 7.918, 12.498], [10.344, 3.204, 15.898], [0.531, 6.396, 13.946], [1.149, 1.032, 14.428], [9.411, 0.358, 15.53], [9.094, 0.158, 11.708], [9.35, 10.07, 14.299], [5.268, 10.067, 13.587], [6.331, 7.168, 17.145], [1.198, 7.268, 16.688]]}, "run_times": ["melt and quench of 2 cells with the learned potential PET-MAD, 64 runs (162 atoms): 2,275 to 5,627 s each on 4 vCPUs (AMD EPYC, Intel Xeon).", "r²SCAN relaxation, 128 runs (162 atoms): 109 to 960 s each on 16 vCPUs (AMD EPYC, Intel Xeon).", "HSE06 single point, 4 runs (162 atoms): 334 to 816 s each on 16 vCPUs (AMD EPYC, Intel Xeon)."]}